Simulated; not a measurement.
{"formula": "Hg5Te4Se", "space_group": "R3m", "property": "plasma frequency and Fermi velocity", "method": {"name": "r²SCAN+rVV10", "program": "The DFT code and BoltzTraP2 26.3.1", "known_error": "In our tests on 28 metals, its plasma frequencies missed the measured ones by 13% in the median and were mostly too high, most of all in the magnets Fe and FeSn, at 1.7 and 2.6 times the measured."}, "caution": "Some of these results are doubtful; see the notes after them.", "values": {"plasma_frequency_eV": null, "rms_fermi_velocity_1e5_m_per_s": null, "resistivity_times_mean_free_path_1e-16_ohm_m2": null}, "structure": {"cell": {"a": 4.564, "c": 55.823}, "sites": [["Hg", "3a", 0, 0, 0], ["Hg", "3a", 0, 0, 0.1968], ["Hg", "3a", 0, 0, 0.3942], ["Hg", "3a", 0, 0, 0.5983], ["Hg", "3a", 0, 0, 0.7953], ["Te", "3a", 0, 0, 0.1464], ["Te", "3a", 0, 0, 0.5478], ["Te", "3a", 0, 0, 0.7449], ["Te", "3a", 0, 0, 0.9492], ["Se", "3a", 0, 0, 0.3464]], "relaxed_in": "r²SCAN+rVV10", "starting_structure": "a calculated one from the Alexandria database"}, "ground_state": {"method": "r²SCAN+rVV10", "program": "dft", "energy_above_hull_meV_per_atom": 14, "magnetic_order": "none"}, "notes_on_the_results": {"notes": ["BoltzTraP2 interpolated the bands from 3813 irreducible k-points. The sums over the Fermi surface are at 300 K, without spin–orbit coupling. The plasma frequency is Drude's, unscreened. All electrons are taken to have one mean free path λ, which isn't calculated. Correlations that make electrons heavier are left out. The figures below failed a check, so they are only a guide, and aren't given as values.", "The plasma frequency is 0.26 eV in the ab plane and 0.18 along c, with a root mean square of 0.23. The root-mean-square velocity is 2.63 × 10⁵ m/s.", "The resistivity times λ is 2200 × 10⁻¹⁶ Ω m² in the ab plane and 5700 along c, with a harmonic mean of 2800. A product of over 999 isn't given as a value, since it is only rough, and the k-mesh's noise can make it far too low.", "With under 0.02 states per eV and atom at the Fermi level the sums are unsure, since the k-meshes may miss or misjudge such small pockets of carriers. The valence and conduction bands overlap by next to nothing, if at all, so the number of carriers depends strongly on the temperature.", "A plasma frequency under 0.2 eV may be mostly the k-mesh's noise.", "The remaining notes are on the crystal's structure and ground state.", "The ground state's bands, in r²SCAN+rVV10, touch or overlap only slightly, and that functional can close a real gap."]}, "run_times": {"this_property": ["r²SCAN+rVV10 single point with band energies, 12 runs (10 atoms, 169 k-points): from 14 s (bands at 28 k-points) to 3.7 min (bands at 1,906 k-points) on 16 vCPUs, summing to 13 min.", "BoltzTraP2, band interpolation and Boltzmann transport, 5 runs (10 atoms, 5 bands): from 2 s (28 irreducible k-points) to 9 s (1,169 irreducible k-points) on 4 vCPUs, summing to 19 s.", "BoltzTraP2, band interpolation and Boltzmann transport (10 atoms, 5 bands, 3,813 irreducible k-points): 57 s on 32 vCPUs (AMD EPYC).", "Together these used 4.0 vCPU-hours."]}}